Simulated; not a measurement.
{"formula": "Zr4GaGe3", "space_group": "Pm", "property": "optical response and colour of a metal", "method": {"name": "r²SCAN", "program": "dft", "known_error": "In our tests on 21 metals, its reflectance near 633 nm missed the measured one by 4 percentage points in the median, but by 19 to 28 in copper, TiN and AuAl₂, and in an earlier test by 38 in VN."}, "notes": ["The spectrum is that of independent particles, without local fields or spin–orbit coupling. The free electrons' damping isn't calculated, but taken as 0.1 eV. The transitions between bands are smeared by 0.1 eV, and their lifetimes, which would smooth peaks and dips, are left out.", "A reflectance is a flat surface's at normal incidence, and the colour is that of its mirror reflection in daylight. They and ε are means over polarisations. The film is free-standing and has that mean ε, and the sunlight is AM1.5G. The sphere is far smaller than the wavelength, and a value for a range is a mean over photon energy.", "The lowest plasmon is taken as the first energy at which ε₁ rises through zero with an ε₂ under 2, or under 5 if that zero is sharp. The strongest peak of energy loss can lie far higher. Over 8 eV ε₁ often grazes zero, so the plasmon can be many eV wide, and another zero could have counted. Its energy hasn't been tested against measurement."], "values": {"unscreened_plasma_energy_of_free_electrons_eV": 3.08, "least_unscreened_plasma_energy_over_polarisations_eV": 2.43, "polarisation_of_plasmon_and_onset": "in the direction in which the crystal conducts best", "lowest_plasmon_eV": 17.23, "interband_onset_eV": null, "reflectance_percent": {"450 nm": 45, "550 nm": 46, "633 nm": 49, "650 nm": 50}, "permittivity_at_633_nm": {"ε1": 3.4, "ε2": 18}, "interband_ε2": {"0.5 eV": 36, "0.75 eV": 32, "1 eV": 31, "1.25 eV": 26, "1.5 eV": 23, "2 eV": 17, "3 eV": 15, "5 eV": 11}, "colour_CIELAB": {"L*": 74, "a*": 1, "b*": 1, "C*": 2}, "sunlight_absorbed_by_an_opaque_piece_percent": 48, "daylight_through_a_10_nm_film_percent": 27, "width_of_hyperbolic_range_eV": 0.0, "absorption_of_a_small_sphere_in_water_um2_per_um3": {"400 to 700 nm": 13, "700 to 1350 nm": 5.3}, "mean_interband_ε2_from_800_to_2500_nm": 29}, "structure": {"cell": {"a": 5.429, "b": 3.874, "c": 7.18, "beta": 89.87}, "sites": [["Zr", "1a", 0, 0, 0], ["Zr", "1a", 0.2391, 0, 0.4986], ["Zr", "1b", 0.4841, 0.5, 0.8576], ["Zr", "1b", 0.7311, 0.5, 0.354], ["Ga", "1a", 0.7153, 0, 0.6351], ["Ge", "1a", 0.5225, 0, 0.1286], ["Ge", "1b", 0.0028, 0.5, 0.7192], ["Ge", "1b", 0.2091, 0.5, 0.2259]], "relaxed_in": "r²SCAN", "starting_structure": "a guess, made by putting other elements into another crystal's structure, and relaxing or resizing it with learned potentials"}, "ground_state": {"method": "r²SCAN", "program": "dft", "energy_above_hull_meV_per_atom": 0, "magnetic_order": "none"}, "notes_on_the_results": {"notes": ["The free electrons' plasma energy is 3.08 eV (3.8 along b, 2.9 at 8° from a and 2.4 nearly perpendicular to the ab plane). The plasmon is given for light polarised in the direction in which the crystal conducts best. That polarisation's ε₁ first rises through zero at 0.83 eV, but with an ε₂ of 31 that is too damped to count as a plasmon. The lowest zero that is sharp, or has little loss, is the plasmon at 17.23 eV.", "For light polarised in the direction in which the crystal conducts best, the ε₂ of the transitions between bands is already over 1 at 0.3 eV, the lowest energy that is looked at, so no onset is given. A clear window, in which it stays under 1 just above the plasmon, is looked for only where the plasmon lies under 5 eV.", "At 633 nm, depending on the polarisation, the reflectance runs from 46 to 51%, a contrast of 5 points.", "The absorption of a small sphere of it in water has no strong, clear peak between 0.5 and 5 eV, but rises to 39 μm² per μm³ by 5 eV. The sphere's plasmon needs ε₁ near −3.5 and a small ε₂.", "From 5.48 eV to 5.94 eV, ε₁ is negative for one polarisation and positive for another, and that is the widest of several such stretches. But to count as hyperbolic it has to be larger in size than ε₂ in both, and no such range is 0.05 eV wide. Within that stretch it comes nearest at 5.56 eV, where ε is −1.4 + 16i along b and 1.1 + 12i at 40° from c."]}, "run_times": {"this_property": ["r²SCAN single point with independent-particle optics (8 atoms, 384 k-points, 65 empty bands, k·p interpolation between the k-points): 35 min on 16 vCPUs (AMD EPYC)."]}}